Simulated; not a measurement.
{"formula": "Zr3Ni2Ge4", "space_group": "C2/m", "property": "electric field gradients and quadrupole couplings", "method": {"name": "r²SCAN", "program": "our DFT code", "known_error": "In our tests on 74 crystals, 83 quadrupole couplings of various elements lay typically 10% from the measured ones, and within 25% four times in five, though small ones can be far off."}, "notes": ["The gradients are for atoms at rest. Vzz is the tensor's principal value of largest size. A coupling is the size of eQVzz/h, for the isotope's tabulated quadrupole moment Q (Stone, IAEA, INDC(NDS)-0833, 2021). A site's number counts its element's sites in the structure's order.", "The gradient at Ni is less sure than the known error says. In our repeats of gradients over 0.3 × 10²¹ V/m² that passed our other checks, our DFT code's and VASP's sizes differed by over a quarter at 17 of 48 sites of Ni and 12 of 44 of Ir, against 4% of all others."], "caution": "Some of these results are doubtful; see the notes after them.", "structure": {"cell": {"a": 10.092, "b": 3.997, "c": 7.741, "beta": 108.6}, "sites": [["Zr", "2a", 0, 0, 0], ["Zr", "4i", 0.3735, 0, 0.3065], ["Ni", "4i", 0.3114, 0, 0.6333], ["Ge", "4i", 0.0844, 0, 0.398], ["Ge", "4i", 0.2917, 0, 0.9228]], "relaxed_in": "r²SCAN", "starting_structure": "a calculated one from the Alexandria database"}, "values": {"sites": {"Zr1": {"Vzz_1e21_V_per_m2": -1.76, "asymmetry": 0.32, "isotope": "91Zr", "quadrupole_coupling_size_MHz": 7.49, "highest_NQR_line_MHz": 2.2}, "Zr2": {"Vzz_1e21_V_per_m2": -2.32, "asymmetry": 0.67, "isotope": "91Zr", "quadrupole_coupling_size_MHz": 9.89, "highest_NQR_line_MHz": 2.77}, "Ni": {"Vzz_1e21_V_per_m2": 2.36, "asymmetry": 0.22, "isotope": "61Ni", "quadrupole_coupling_size_MHz": 9.23, "highest_NQR_line_MHz": 4.65}, "Ge1": {"Vzz_1e21_V_per_m2": 10.3, "asymmetry": 0.52, "Vzz_axis": "at 64° to its shortest bond (to Ni)", "isotope": "73Ge", "quadrupole_coupling_size_MHz": 48.6, "highest_NQR_line_MHz": 7.92}, "Ge2": {"Vzz_1e21_V_per_m2": -11.2, "asymmetry": 0.1, "Vzz_axis": "at 45° to its shortest bond (to Ni)", "isotope": "73Ge", "quadrupole_coupling_size_MHz": 53.3, "highest_NQR_line_MHz": 8.87}}}, "ground_state": {"method": "r²SCAN", "program": "our DFT code", "energy_above_hull_meV_per_atom": 78, "magnetic_order": "none"}, "notes_on_the_results": {"notes": ["By Löwdin's projections, Ge1's p orbital along the axis of Vzz holds 0.94 electrons, and the two across it 1.13 each on average; Ge2's p orbital along the axis of Vzz holds 1.15 electrons, and the two across it 0.94 each on average. These counts move charge from anions to cations, so they compare only between sites with like neighbours, and to about 0.03 electron. In our tests such counts followed large changes of a gradient, but not always those of about 10%.", "At Zr1, Zr2 and Ni, a coarser mesh of k-points may change the gradient by up to a quarter, or by 0.04 × 10²¹ V/m² where it is small."]}, "run_times": {"this_property": ["Our DFT code, r²SCAN single point with electric field gradients, 2 runs (9 atoms): 27 s (1,512 k-points) and 46 s (3,240 k-points) on 16 vCPUs (AMD EPYC).", "Our DFT code, r²SCAN single point (9 atoms, 750 k-points): 19 s on 16 vCPUs (AMD EPYC).", "Together these used 25 vCPU-minutes."]}}